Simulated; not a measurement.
{"formula": "Li2B2O4(OH)4", "space_group": "P2_1/c", "property": "electric field gradients and quadrupole couplings", "method": {"name": "r²SCAN+rVV10", "program": "dft", "known_error": "In our tests on 74 crystals, 83 quadrupole couplings of various elements lay typically 10% from the measured ones, and within 25% four times in five, though small ones can be far off."}, "notes": ["The gradients are for atoms at rest. Vzz is the tensor's principal value of largest size. A coupling is the size of eQVzz/h, for the isotope's tabulated quadrupole moment Q (Stone, IAEA, INDC(NDS)-0833, 2021). A site's number counts its element's sites in the structure's order.", "Our tests had no ²H. Where water or a CH₃, NH₃ or NH₄ group turns, a measured coupling is an average, and can be far smaller.", "The remaining notes are on the crystal's structure and ground state.", "The gap in r²SCAN+rVV10 is typically 20 to 30% too narrow, by our tests."], "caution": "Some of these results are doubtful; see the notes after them.", "values": {"sites": {"Li": {"Vzz_1e21_V_per_m2": -0.052, "asymmetry": 0.27, "isotope": "7Li", "quadrupole_coupling_size_MHz": 0.05, "highest_NQR_line_MHz": 0.025}, "H1": {"Vzz_1e21_V_per_m2": 3.68, "asymmetry": 0.1, "isotope": "2H", "quadrupole_coupling_size_MHz": 0.254, "highest_NQR_line_MHz": 0.197}, "H2": {"Vzz_1e21_V_per_m2": 3.39, "asymmetry": 0.1, "isotope": "2H", "quadrupole_coupling_size_MHz": 0.234, "highest_NQR_line_MHz": 0.182}, "B": {"Vzz_1e21_V_per_m2": -0.45, "asymmetry": 0.42, "Vzz_axis": "at 49° to its shortest bond (to O)", "isotope": "11B", "quadrupole_coupling_size_MHz": 0.44, "highest_NQR_line_MHz": 0.226}, "O1": {"Vzz_1e21_V_per_m2": 29.3, "asymmetry": 0.47, "isotope": "17O", "quadrupole_coupling_size_MHz": 18.2, "highest_NQR_line_MHz": 5.23}, "O2": {"Vzz_1e21_V_per_m2": 29.0, "asymmetry": 0.48, "isotope": "17O", "quadrupole_coupling_size_MHz": 17.9, "highest_NQR_line_MHz": 5.16}, "O3": {"Vzz_1e21_V_per_m2": 11.2, "asymmetry": 0.84, "isotope": "17O", "quadrupole_coupling_size_MHz": 6.95, "highest_NQR_line_MHz": 1.89}, "O4": {"Vzz_1e21_V_per_m2": 11.4, "asymmetry": 0.87, "isotope": "17O", "quadrupole_coupling_size_MHz": 7.09, "highest_NQR_line_MHz": 1.91}}}, "structure": {"cell": {"a": 6.954, "b": 7.775, "c": 4.987, "beta": 98.92}, "sites": [["Li", "4e", 0.0971, 0.1744, 0.0623], ["H", "4e", 0.3439, 0.7207, 0.2603], ["H", "4e", 0.3963, 0.1339, 0.4149], ["B", "4e", 0.2004, 0.5332, 0.0287], ["O", "4e", 0.0528, 0.6235, 0.8231], ["O", "4e", 0.1046, -0.0006, 0.7719], ["O", "4e", 0.2557, 0.127, 0.415], ["O", "4e", 0.3565, 0.6537, 0.0985]], "relaxed_in": "r²SCAN+rVV10", "starting_structure": "a measured one from the Crystallography Open Database"}, "ground_state": {"method": "r²SCAN+rVV10", "program": "dft", "energy_above_hull_meV_per_atom": 97, "magnetic_order": "none"}, "notes_on_the_results": {"notes": ["By Löwdin's projections, B's p orbital along the axis of Vzz holds 0.59 electrons, and the two across it 0.57 each on average. These counts move charge from anions to cations, so they compare only between sites with like neighbours, and to about 0.03 electron. In our tests an imbalance of under 0.2 electron followed the gradient poorly.", "Where the asymmetry is near 1, Vzz's sign and axis say little."]}, "run_times": {"this_property": ["r²SCAN+rVV10 single point with electric field gradients (32 atoms, 144 k-points): 14 s on 16 vCPUs (AMD EPYC).", "r²SCAN+rVV10 single point (32 atoms, 144 k-points): 13 s on 16 vCPUs (AMD EPYC).", "Together these used 7.2 vCPU-minutes."]}}